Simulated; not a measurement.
{"material": "amorphous Fe₆₄Ni₂₁B₁₅", "nominal_atomic_percent": {"B": 15.0, "Fe": 64.0, "Ni": 21.0}, "how_its_cells_were_made": "The learned potential PET-OMat-S 1.0 cooled 4 melts of about 101 atoms (starting temperature 2600 to 3200 K) at 72 to 88 K/ps, with its pressure corrected to DFT's, to 45% of their starting temperature, and then to 300 K in a few ps. VASP, in r²SCAN at one k-point, with collinear spin from a ferromagnetic start, then relaxed each glass's atoms and volume at 0 K. So fast a quench leaves more disorder than a real glass has, and the composition may really crystallise or unmix.", "cell": "Number 3 of 4. One cell's values scatter about the glass's.", "atoms_in_the_cell": {"B": 16, "Fe": 65, "Ni": 21}, "structure": {"method": "A learned potential's quench, relaxed in r²SCAN by VASP.", "cubic_cell_side_angstrom": 10.313, "positions_angstrom": {"B": [[7.78, 0.71, 2.96], [9.58, 5.22, 7.02], [1.83, 3.36, 5.45], [8.0, 7.34, 4.08], [5.06, 4.94, 9.2], [7.13, 3.4, 4.22], [4.45, 2.3, 6.01], [1.15, 8.77, 8.33], [3.53, 7.04, 3.24], [10.09, 3.35, 1.3], [0.16, 8.51, 9.77], [8.73, 6.68, 7.78], [8.47, 1.4, 9.72], [0.79, 1.84, 7.98], [4.81, 10.12, 1.1], [4.95, 3.7, 2.01]], "Fe": [[4.98, 8.49, 7.26], [5.08, 0.75, 7.28], [5.99, 7.6, 3.32], [8.13, 1.69, 5.07], [2.5, 2.48, 9.34], [3.79, 10.03, 3.41], [1.32, 6.78, 3.92], [2.53, 6.26, 1.5], [0.43, 9.75, 1.42], [2.93, 7.65, 8.01], [7.97, 3.23, 0.36], [6.65, 2.3, 2.48], [6.95, 4.67, 2.39], [6.34, 3.25, 6.23], [4.4, 6.78, 9.94], [2.17, 8.17, 10.25], [6.47, 8.26, 0.65], [4.55, 3.16, 8.11], [2.72, 3.36, 2.06], [3.1, 2.11, 4.36], [0.82, 2.85, 3.64], [0.62, 5.0, 5.38], [9.29, 8.67, 7.82], [9.33, 6.89, 5.72], [1.2, 1.92, 0.9], [4.67, 1.21, 9.71], [6.71, 7.0, 8.62], [7.69, 9.37, 4.27], [5.67, 1.3, 4.6], [6.75, 0.73, 0.59], [5.39, 9.2, 5.07], [6.66, 5.65, 0.27], [10.08, 2.7, 9.52], [0.99, 4.03, 7.6], [9.13, 0.84, 7.81], [1.0, 8.09, 6.22], [1.12, 4.61, 10.26], [8.37, 9.29, 1.94], [7.14, 7.75, 6.24], [7.0, 5.55, 4.59], [2.83, 4.9, 3.94], [5.64, 3.17, 0.2], [0.61, 6.6, 8.19], [8.89, 3.16, 7.44], [7.48, 5.36, 6.85], [2.94, 10.18, 8.4], [3.59, 4.16, 6.12], [6.88, 1.8, 8.5], [2.9, 5.22, 8.57], [5.04, 5.8, 7.31], [6.88, 9.52, 8.69], [1.4, 9.81, 4.55], [9.49, 9.84, 5.69], [9.16, 1.39, 1.35], [2.07, 8.5, 2.54], [4.79, 6.35, 5.0], [8.79, 9.74, 10.05], [8.69, 7.34, 9.94], [0.14, 7.25, 1.37], [9.11, 5.19, 1.08], [3.35, 0.07, 5.9], [5.02, 3.69, 4.08], [3.22, 8.1, 4.98], [0.22, 2.0, 5.78], [9.89, 8.35, 3.66]], "Ni": [[8.88, 3.28, 2.94], [9.04, 5.04, 9.03], [9.28, 5.79, 3.54], [8.78, 4.06, 5.25], [9.77, 0.69, 3.56], [6.03, 10.0, 2.64], [0.78, 4.86, 2.37], [6.77, 4.17, 8.61], [4.42, 1.64, 2.03], [2.47, 6.17, 6.27], [0.76, 0.26, 9.44], [1.88, 0.88, 2.74], [3.77, 4.52, 0.36], [2.87, 0.04, 0.68], [7.92, 6.99, 2.05], [4.66, 9.09, 9.61], [7.2, 10.21, 6.5], [1.07, 0.06, 7.01], [4.26, 8.2, 1.62], [4.75, 5.7, 2.34], [2.54, 2.07, 6.91]]}}, "density": {"method": "The volume that VASP's r²SCAN gave after the learned potential's quench.", "known_error": "Against 31 measured amorphous metals it was 3% high on average, and its root-mean-square error in a change was 9%.", "g_per_cm3": 7.62}}